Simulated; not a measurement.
{"formula": "MgPd2In", "space_group": "Cmcm", "property": "orbital make-up of the electronic states", "method": {"name": "r²SCAN, with Löwdin's projections of the states", "program": "our DFT code", "known_error": "In our tests on 61 crystals, our DFT code and VASP agreed within 0.05 eV on a centre and 1 point on a share nine times in ten, but another choice of orbitals often changes a share by 10 to 60% of itself, and typically moves a centre by 0.1 eV, or by 0.3 for an early metal's d and 0.7 for a metal's p."}, "notes": ["Our DFT code projects the states on free atoms' orbitals, made orthogonal by Löwdin's method, and our own script averages over energy, so counts and shares are approximate.", "A shell's centre is the mean energy of the middle 80% of its filled states, over all its element's atoms, and its marks are the means around their 10% and 90% points. Its count includes its share of the bonds, so a formally empty shell has one too.", "Energies are from the Fermi level, and states are counted down to −12 eV, or −17 for In 5s and In 5p. A shell may have gaps between its marks, so its centre is a mean and needn't be a level. Weight in a distant band can pull a mark far out, and the centre too.", "Densities of states are of both spins, and are converged to about 5%, except beside narrow peaks and in dips. Those at the Fermi level are averaged over about 0.1 eV, so beside a steep edge they take in its tail.", "The rest of the states lies in shells that aren't named, such as most elements' outer s, or in no orbital, as between the atoms. Most metals' empty p shells aren't projected on, so their neighbours' counts and shares take in part of that weight.", "These states are calculated without spin–orbit coupling, which would split In 5p."], "values": {"filled_shells": {"Pd 4d": {"electrons_per_atom": 9.5, "centre_eV": -3.23, "lower_mark_eV": -4.6, "upper_mark_eV": -2.0}, "In 5s": {"electrons_per_atom": 1.2, "centre_eV": -6.48, "lower_mark_eV": -8.5, "upper_mark_eV": -1.9}, "In 5p": {"electrons_per_atom": 2.4, "centre_eV": -3.38, "lower_mark_eV": -6.3, "upper_mark_eV": -0.5}}, "states_at_the_fermi_level_per_eV_per_atom": 0.35, "mean_states_per_eV_per_atom_in_ranges_from_the_fermi_level": {"−1.5 to 0 eV": 0.32, "−0.3 to 0 eV": 0.34, "0 to 0.3 eV": 0.35, "0 to 1.5 eV": 0.28}, "shares_at_the_fermi_level_percent": {"In 5p": 36, "Pd 4d": 32, "In 5s": 6, "the rest": 26}, "states_at_the_fermi_level_per_eV_per_atom_of_its_element": {"Pd 4d": 0.23, "In 5s": 0.086, "In 5p": 0.51}}, "structure": {"cell": {"a": 6.324, "b": 9.149, "c": 4.594}, "sites": [["Mg", "4c", 0, 0.1263, 0.25], ["Pd", "8g", 0.2488, 0.8806, 0.25], ["In", "4c", 0, 0.6322, 0.25]], "relaxed_in": "r²SCAN", "starting_structure": "a calculated one from the Alexandria database"}, "ground_state": {"method": "r²SCAN", "program": "our DFT code", "energy_above_hull_meV_per_atom": 13, "magnetic_order": "none"}, "notes_on_the_results": {"notes": ["Within 1.5 eV of the Fermi level the density of states, per eV and atom and averaged over about 0.1 eV, is highest (0.51) at −0.50 eV. It stays above half of that from −0.93 to +1.13 eV. Within 1.5 eV of the Fermi level it is lowest (0.13) at −1.20 eV.", "The remaining notes are on the crystal's structure and ground state.", "The crystal lies 13 meV per atom above another structure of this formula, one from the Materials Project in space group Fm-3m."]}, "run_times": {"this_property": ["Our DFT code, r²SCAN single point with density of states (8 atoms, 392 k-points, 2,366-point k-mesh for the density of states): 23 s on 16 vCPUs (Intel Xeon)."]}}